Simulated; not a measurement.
{"formula": "CsTl2HgCl5", "space_group": "I4/mcm", "property": "relaxed structure and formation energy", "method": {"name": "r²SCAN+rVV10", "program": "our DFT code"}, "notes": ["A learned potential took the relaxation's first steps, and DFT finished it. No distortion of lower symmetry was looked for, except any that an order of spins or orbitals brings, so the crystal may be unstable against one.", "The values with spin–orbit coupling rest on a further run, with no atom moved. All the others leave it out. In our tests on six compounds, our DFT code and VASP differed by 0.01 eV per atom on average in the coupling's effect on the formation energy.", "The hull is built from a list of measured and predicted phases of these elements, in the same method. Most of those were relaxed by a learned potential and then loosely by DFT, which in a few left the potential's cell as it was.", "Without spin–orbit coupling, which lowers free atoms of Tl, Pb, Bi and Po, the cohesive energy is too high.", "A label such as Cl1 counts that element's sites, in the structure's order.", "The formation energy is relative to bcc Cs, hcp Tl, solid Hg and Cl₂ molecules.", "Our list of phases has no other structure of this formula, so none was compared.", "Without spin–orbit coupling, the gap in r²SCAN+rVV10 of a halide of Tl or Pb is typically about 10% too narrow."], "values": {"formation_energy_eV_per_atom": -1.366, "energy_above_hull_meV_per_atom": 9, "cohesive_energy_eV_per_atom": 2.79, "band_gap_eV": 2.26, "gap_is_direct": true, "least_direct_gap_eV": 2.26, "density_g_per_cm3": 5.68, "volume_Å3_per_atom": 29.87, "magnetic_order": "none", "formation_energy_with_spin_orbit_eV_per_atom": -1.325, "band_gap_with_spin_orbit_eV": 2.22, "least_direct_gap_with_spin_orbit_eV": 2.22, "dimensions_of_bonding": 3, "is_polar": false, "nearest_neighbours_Å": {"Hg–Cl": 2.5, "Tl–Cl": 3.08, "Cs–Cl": 3.54}, "neighbours": {"Cs": "10 Cl (8 at 3.54 and 2 at 3.79 Å)", "Tl": "8 Cl (2 at 3.08, 2 at 3.18 and 4 at 3.46 Å) and 1 Tl at 3.72 Å", "Hg": "4 Cl at 2.50 Å [HgCl₄ tetrahedron, angles 100 to 114°]", "Cl1": "4 Tl at 3.18 Å and 2 Cs at 3.79 Å", "Cl2": "1 Hg at 2.50 Å, 3 Tl (1 at 3.08 and 2 at 3.46 Å) and 2 Cs at 3.54 Å"}, "lowest_mixture_of_other_formulas": [{"formula": "CsHgCl3", "space_group": "P3_2", "share_of_atoms": 0.556, "formation_energy_eV_per_atom": -1.502, "structure_is_from": "the Materials Project"}, {"formula": "TlCl", "space_group": "Pm-3m", "share_of_atoms": 0.444, "formation_energy_eV_per_atom": -1.214, "structure_is_from": "the Materials Project"}], "energy_above_that_mixture_meV_per_atom": 9}, "structure": {"cell": {"a": 8.417, "c": 15.176}, "sites": [["Cs", "4a", 0, 0, 0.25], ["Tl", "8h", 0.1564, 0.6564, 0], ["Hg", "4b", 0, 0.5, 0.25], ["Cl", "4c", 0, 0, 0], ["Cl", "16l", 0.1616, 0.6616, 0.3556]], "relaxed_in": "r²SCAN+rVV10", "before_relaxation": {"source": "a calculated one from the Alexandria database", "space_group": "I4/mcm", "cell": {"a": 8.748, "c": 15.628}, "sites": [["Cs", "4a", 0, 0, 0.25], ["Tl", "8h", 0.1683, 0.6683, 0], ["Hg", "4b", 0, 0.5, 0.25], ["Cl", "4c", 0, 0, 0], ["Cl", "16l", 0.1559, 0.6559, 0.3551]]}}, "notes_on_the_results": {"notes": ["Through its 8 Cl, Tl shares faces with 5 Tl, edges with 2 Hg, and corners with 2 Tl and 2 Hg. Through its 4 Cl, Hg shares edges with 4 Tl, and corners with 4 Tl. That count leaves out Cs.", "No moments survive from a start with parallel spins.", "The band gap is direct, at the zone-boundary point k = (0, 0, 1). Here k is in the reciprocal axes of the conventional cell."], "on_the_method": {"known_error": "On compounds with a large volume per atom in our tests, it missed measured formation enthalpies by 0.06 eV per atom and volumes by 1.7% on average. Its competing phases and elements may have used any of our builds. Put on one zero, their energies agreed within 0.13 meV per atom in nine of ten, but about one magnetic run in fifty ended in another state."}}, "run_times": {"relaxation_and_ground_state": ["The learned potential PET-MAD, first guess at the structure, which DFT may not use (18 atoms): 15 s on 4 vCPUs (AMD EPYC).", "Our DFT code, r²SCAN+rVV10 single point, 2 runs (18 atoms, 16 k-points): 12 s and 24 s (spin-polarised) on 4 vCPUs (Intel Xeon).", "Our DFT code, r²SCAN+rVV10 relaxation (18 atoms, 16 k-points, 7 steps): 29 s on 4 vCPUs (Intel Xeon).", "Our DFT code, r²SCAN+rVV10 relaxation (18 atoms, 75 k-points, 2 steps): 13 s on 16 vCPUs (Intel Xeon).", "Our DFT code, r²SCAN+rVV10 single point with band energies, 2 runs (18 atoms, 16 k-points): 9 s (bands at 14 k-points) and 10 s (bands at 38 k-points) on 16 vCPUs (Intel Xeon).", "Our DFT code, r²SCAN+rVV10+SOC single point with band energies (18 atoms, 16 k-points, bands at 8 k-points): 31 s on 16 vCPUs (Intel Xeon).", "Together these used 22 vCPU-minutes."]}}